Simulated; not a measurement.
{"formula": "MgZnBi", "space_group": "C2/m", "property": "Bader charges", "method": {"name": "r²SCAN+rVV10, with Bader's analysis of the density", "program": "our DFT code", "known_error": "In our tests on over 100 crystals, our DFT code's and VASP's mean charges of an element differed by 0.01 e in the median, and by about 0.3 e at most, in perchlorates, where our DFT code's match a calculation with all the electrons."}, "notes": ["A Bader charge is not an oxidation state: in a salt it's usually smaller, and in an alloy it also counts how the atoms share the space.", "Our own script averages the atoms' charges, and gives any maximum of the density on a bond between two like atoms of a non-metal or metalloid to those atoms.", "Electrons between the atoms, as in an electride, count as an atom's unless the density has a maximum there.", "The values leave out spin–orbit coupling."], "caution": "The crystal's structure or ground state is in some doubt; see the notes after the results.", "values": {"mean_charges_e": {"Mg": 1.53, "Zn": -0.64, "Bi": -0.89}, "mean_basin_volumes_Å3": {"Mg": 7.6, "Zn": 23.5, "Bi": 43.4}}, "structure": {"cell": {"a": 9.423, "b": 4.342, "c": 7.301, "beta": 86.26}, "sites": [["Mg", "4i", 0.138, 0, 0.3697], ["Zn", "4i", 0.5588, 0, 0.6402], ["Bi", "4i", 0.1645, 0, 0.818]], "relaxed_in": "r²SCAN+rVV10", "starting_structure": "a calculated one from the Alexandria database"}, "ground_state": {"method": "r²SCAN+rVV10", "program": "our DFT code", "energy_above_hull_meV_per_atom": 131, "magnetic_order": "none"}, "notes_on_the_results": {"notes": ["The remaining notes are on the crystal's structure and ground state.", "The crystal's relaxation moved far from the starting structure."]}, "run_times": {"this_property": ["Our DFT code, r²SCAN+rVV10 single point with Bader charges (6 atoms, 648 k-points): 7 s on 16 vCPUs (AMD EPYC)."]}}